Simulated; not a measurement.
{"formula": "Sr5Ta4O15", "space_group": "P-3c1", "property": "surface energy and band edges", "of": {"face": "(1 0 -1 0)", "termination": "O, with Sr2TaO2 at 0.62 Å beneath it as cut"}, "method": {"name": "r²SCAN on a slab, with HSE06 for the band edges that are marked so", "program": "dft", "known_error": "In our tests on ten faces, ionisation energies were on average 0.4 eV off in HSE06 and 0.8 in r²SCAN, and up to 1.1 and 1.7 too low (MgO), and seven faces' affinities 0.3 and 0.4 eV off on average, and up to 0.9 and 1.2; the surface energy is untested."}, "notes": ["The band edges are the crystal's own, and leave out the face's states in the gap.", "The slab is bare and stoichiometric. A learned potential (PET-OMat) chose its cut and starting positions, from which r²SCAN relaxed it, with its middle held. A reconstruction may have been missed.", "The values leave out spin–orbit coupling.", "The remaining notes are on the crystal's structure and ground state.", "In a wide-gap oxide of Ti, V, Nb, Ta, Mo or W, the gap in r²SCAN is typically 0 to 15% below the measured edge of absorption, by our tests."], "caution": "Some of these results are doubtful; see the notes after them.", "values": {"surface_energy_J_per_m2": 1.24, "ionisation_energy_eV": 5.99, "electron_affinity_eV": 2.06, "ionisation_energy_hse06_eV": 6.73, "electron_affinity_hse06_eV": 1.8, "gap_at_face_eV": 3.69, "filled_surface_states_above_valence_top_eV": 0.25, "tensile_surface_stress_averaged_over_directions_N_per_m": -0.2, "outer_atoms_move_out_from_slab_middle_A": {"O": 0.45}}, "structure": {"cell": {"a": 5.661, "c": 23.057}, "sites": [["Sr", "2a", 0, 0, 0.25], ["Sr", "4d", "1/3", "2/3", 0.0281], ["Sr", "4d", "1/3", "2/3", 0.3601], ["Ta", "4c", 0, 0, 0.0921], ["Ta", "4d", "1/3", "2/3", 0.1978], ["O", "6f", 0.4594, 0, 0.25], ["O", "12g", 0.1012, 0.3317, 0.4439], ["O", "12g", 0.1209, 0.3304, 0.6546]], "relaxed_in": "r²SCAN", "starting_structure": "a calculated one from the Materials Project", "slab": {"atoms": 240, "thickness_A": 24.5, "surface_cell": {"a": 5.66, "b": 23.06, "gamma": 90.0}}}, "ground_state": {"method": "r²SCAN", "program": "dft", "energy_above_hull_meV_per_atom": 0, "magnetic_order": "none"}, "notes_on_the_results": {"notes": ["Relaxing moves O atoms by up to 1.4 Å, so the values are of a face that has rearranged, and may no longer end as it was cut.", "The cut breaks 21.5 Sr–O (2.55 to 3.10 Å) and 6.1 Ta–O (1.94 to 2.04 Å) bonds per nm², besides 3.1 Sr–O (3.26 to 3.36 Å) contacts, for the two new faces together.", "The remaining notes are on the crystal's structure and ground state.", "Learned potentials relaxed some other structures of this formula and put them higher, and DFT didn't calculate them, so one may still be lower."]}, "run_times": {"this_property": ["The learned potential PET-OMat, first guess at the structure, which DFT may not use (48 atoms): 13 s on 4 vCPUs (AMD EPYC).", "The learned potential PET-OMat, screening and relaxations of candidate slabs, 6 runs: from 10 s (at most 128 atoms) to 32 min (at most 200 atoms, 12 faces) on 16 vCPUs, summing to 45 min.", "r²SCAN relaxation in a fixed cell, 6 runs (cell with vacuum): from 15 s (48 atoms, 9 k-points, 9 steps) to 3.4 min (240 atoms, 3 k-points, 8 steps) on 16 vCPUs (AMD EPYC), summing to 8.8 min.", "r²SCAN single point, 7 runs (cell with vacuum): from 13 s (48 atoms, 16 k-points) to 2.6 min (240 atoms, 4 k-points) on 16 vCPUs (AMD EPYC), summing to 7.8 min.", "r²SCAN single point, 4 runs (48 atoms): from 21 s (9 k-points, cell with vacuum) to 43 s (24 k-points) on 4 vCPUs (AMD EPYC), summing to 2.2 min.", "r²SCAN single point with band energies, 3 runs (cell with vacuum): from 45 s (96 atoms, 16 k-points, bands at 14 k-points) to 6.7 min (240 atoms, 4 k-points, bands at 14 k-points) on 16 vCPUs (AMD EPYC), summing to 13 min.", "r²SCAN single point with band energies (48 atoms, 16 k-points, bands at 1 k-point): 14 s on 4 vCPUs (AMD EPYC).", "HSE06 single point with band energies (48 atoms, 16 k-points, bands at 1 k-point): 43 s on 32 vCPUs (AMD EPYC).", "HSE06 single point, 2 runs (cell with vacuum): 39 s (48 atoms, 9 k-points) and 5.4 min (144 atoms, 3 k-points) on 16 vCPUs (AMD EPYC).", "Together these used 22 vCPU-hours.", "These runs were for 3 cuts of its faces together."]}}